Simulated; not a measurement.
{"formula": "La2Ag3Zn4In", "space_group": "P-4m2", "property": "orbital make-up of the electronic states", "method": {"name": "r²SCAN, with Löwdin's projections of the states", "program": "our DFT code", "known_error": "In our tests on 61 crystals, our DFT code and VASP agreed within 0.05 eV on a centre and 1 point on a share nine times in ten, but another choice of orbitals often changes a share by 10 to 60% of itself, and typically moves a centre by 0.1 eV, or by 0.3 for an early metal's d and 0.7 for a metal's p."}, "notes": ["Our DFT code projects the states on free atoms' orbitals, made orthogonal by Löwdin's method, and our own script averages over energy, so counts and shares are approximate.", "A shell's centre is the mean energy of the middle 80% of its filled states, over all its element's atoms, and its marks are the means around their 10% and 90% points. Its count includes its share of the bonds, so a formally empty shell has one too.", "In our tests against measurement (in arXiv:1505.05245 and arXiv:2007.11150), r²SCAN put the d states of Zn and Cd 1.6 to 3.2 eV too high.", "Energies are from the Fermi level, and states are counted down to −12 eV, or −17 for La 5d, Zn 3d, In 5s and In 5p. A shell may have gaps between its marks, so its centre is a mean and needn't be a level. Weight in a distant band can pull a mark far out, and the centre too.", "Densities of states are of both spins, and are converged to about 5%, except beside narrow peaks and in dips. Those at the Fermi level are averaged over about 0.1 eV, so beside a steep edge they take in its tail.", "The d shell of La is wide enough to take in part of the neighbours' states, so its weight in the filled states and at the Fermi level can be too high.", "The f shell of La is empty in the free atom, so its count is mixed in from other states, and its weight in the filled states and at the Fermi level depends much on the projection.", "These states are calculated without spin–orbit coupling, which would split In 5p."], "caution": "Some of these results are doubtful; see the notes after them.", "structure": {"cell": {"a": 4.397, "c": 11.087}, "sites": [["La", "2g", 0, 0.5, 0.2569], ["Ag", "1a", 0, 0, 0], ["Ag", "2g", 0, 0.5, 0.6278], ["Zn", "1c", 0.5, 0.5, 0.5], ["Zn", "1d", 0, 0, 0.5], ["Zn", "2g", 0, 0.5, 0.8585], ["In", "1b", 0.5, 0.5, 0]], "relaxed_in": "r²SCAN", "starting_structure": "a calculated one from the Alexandria database"}, "values": {"filled_shells": {"La 5d": {"electrons_per_atom": 2.4, "centre_eV": -1.95, "lower_mark_eV": -5.9, "upper_mark_eV": -0.2}, "La 4f": {"electrons_per_atom": 0.2, "centre_eV": -1.4, "lower_mark_eV": -5.3, "upper_mark_eV": -0.1}, "Ag 4d": {"electrons_per_atom": 9.8, "centre_eV": -5.17, "lower_mark_eV": -6.3, "upper_mark_eV": -4.4}, "Zn 3d": {"electrons_per_atom": 10.0, "centre_eV": -7.39, "lower_mark_eV": -7.6, "upper_mark_eV": -6.9}, "In 5s": {"electrons_per_atom": 1.4, "centre_eV": -5.66, "lower_mark_eV": -8.1, "upper_mark_eV": -1.9}, "In 5p": {"electrons_per_atom": 2.9, "centre_eV": -2.44, "lower_mark_eV": -6.2, "upper_mark_eV": -0.4}}, "states_at_the_fermi_level_per_eV_per_atom": 0.73, "mean_states_per_eV_per_atom_in_ranges_from_the_fermi_level": {"−1.5 to 0 eV": 0.48, "−0.3 to 0 eV": 0.68, "0 to 0.3 eV": 0.73, "0 to 1.5 eV": 0.5}, "shares_at_the_fermi_level_percent": {"La 5d": 42, "In 5p": 10, "La 4f": 4, "Ag 4d": 2, "In 5s": 1, "Zn 3d": 1, "the rest": 40}, "states_at_the_fermi_level_per_eV_per_atom_of_its_element": {"La 5d": 1.54, "La 4f": 0.15, "Ag 4d": 0.06, "Zn 3d": 0.009, "In 5s": 0.039, "In 5p": 0.71}}, "ground_state": {"method": "r²SCAN", "program": "our DFT code", "energy_above_hull_meV_per_atom": 54, "magnetic_order": "none"}, "notes_on_the_results": {"notes": ["Within 1.5 eV of the Fermi level the density of states, per eV and atom and averaged over about 0.1 eV, is highest (0.73) at −0.05 eV. It stays above half of that from −1.23 to +1.13 eV. Within 1.5 eV of the Fermi level it is lowest (0.32) at +1.20 eV.", "The rest of the states lies in shells that aren't named, such as most elements' outer s, or in no orbital, as between the atoms. At the Fermi level it is so large that the named shells are a poor description. Most metals' empty p shells aren't projected on, so their neighbours' counts and shares take in part of that weight."]}, "run_times": {"this_property": ["Our DFT code, r²SCAN single point with density of states (10 atoms, 256 k-points, 1,350-point k-mesh for the density of states): 35 s on 16 vCPUs (AMD EPYC)."]}}